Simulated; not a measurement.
{"formula": "Sc3BO6", "space_group": "Cmc2_1", "property": "electronic permittivity and Born charges", "method": {"name": "HSE06 perturbation theory, with the ions held, on the structure from r²SCAN", "program": "dft", "known_error": "In our tests of HSE06 on 19 crystals without moments, the electronic permittivity was typically 2% from the measured one, and at worst 35% too low."}, "notes": ["The indices and the reflectance, at normal incidence, hold well below the gap and above the vibrations, and the polarisability is by Clausius and Mossotti's relation. A single permittivity is a mean over directions, and the single index and the reflectance follow from the mean electronic permittivity. The principal indices are listed lowest first, and the birefringence is their spread.", "Tensors have x along a and y in the plane of a and b, and a Born tensor is that of the atom at its site's listed position, with a row for each direction of the field. An element's sites are numbered in the structure's order.", "The structure's stability wasn't tested in HSE06.", "The remaining notes are on the crystal's structure and ground state.", "The gap in r²SCAN is typically 20 to 30% too narrow, by our tests."], "values": {"electronic_permittivity": 3.94, "refractive_index": 1.98, "principal_refractive_indices": [1.957, 1.997, 1.998], "birefringence": 0.041, "reflectance_below_the_gap": 0.109, "electronic_polarisability_Å3_per_formula_unit": 11.9, "electronic_permittivity_tensor": [[3.99, 0, 0], [0, 3.83, 0], [0, 0, 3.99]], "born_charges_e": [{"site": "Sc1", "mean": 3.63, "tensor": [[3.7, 0, 0], [0, 3.43, -0.27], [0, -0.26, 3.75]]}, {"site": "Sc2", "mean": 3.77, "tensor": [[3.93, 0.34, 0.14], [0.29, 3.65, -0.01], [0.12, -0.06, 3.74]]}, {"site": "B", "mean": 2.5, "tensor": [[2.21, 0, 0], [0, 2.36, -0.17], [0, 0.04, 2.94]]}, {"site": "O1", "mean": -2.24, "tensor": [[-1.91, 0, 0], [0, -1.81, 0.13], [0, 0.05, -3.0]]}, {"site": "O2", "mean": -2.16, "tensor": [[-2.08, 0, 0], [0, -2.44, 0], [0, 0.05, -1.96]]}, {"site": "O3", "mean": -2.19, "tensor": [[-2.28, 0.31, -0.03], [0.38, -2.35, -0.13], [0.07, -0.12, -1.95]]}, {"site": "O4", "mean": -2.45, "tensor": [[-2.61, -0.12, -0.3], [-0.07, -2.07, -0.16], [-0.22, -0.12, -2.66]]}]}, "structure": {"cell": {"a": 8.159, "b": 10.212, "c": 4.84}, "sites": [["Sc", "4a", 0, 0.1021, 0], ["Sc", "8b", 0.1903, 0.3933, 0.0569], ["B", "4a", 0, 0.3044, 0.6066], ["O", "4a", 0, 0.2942, 0.3001], ["O", "4a", 0, 0.4411, 0.72], ["O", "8b", 0.1447, 0.24, 0.742], ["O", "8b", 0.1617, 0.0198, 0.281]], "relaxed_in": "r²SCAN", "starting_structure": "a calculated one from the Alexandria database"}, "ground_state": {"method": "r²SCAN", "program": "dft", "energy_above_hull_meV_per_atom": 56, "magnetic_order": "none"}, "run_times": {"this_property": ["HSE06 single point (20 atoms, 16 k-points): 16 s on 16 vCPUs (AMD EPYC).", "HSE06 DFPT permittivity and Born charges with their ground state (20 atoms, 16 k-points, further k-points of its own for the field's response): 49 s on 16 vCPUs (AMD EPYC).", "Together these used 17 vCPU-minutes."]}}